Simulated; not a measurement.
{"formula": "Cu2As2O7", "space_group": "C2/m", "property": "magnetic ground state among collinear orders", "method": {"name": "r²SCAN", "program": "dft", "known_error": "On insulators without a U in our tests, it told rightly whether a magnet has a net moment or is an antiferromagnet in 124 of 135, missed measured ordered moments by 0.4 μB on average, and gave an order to 9 of 22 that really have none. Its competing phases and elements may have used one too. Put on one zero, their energies agreed within 0.13 meV per atom in nine of ten, but about one magnetic run in fifty ended in another state."}, "notes": ["The moments are spins alone, and a site's is that within a sphere whose radius is about 0.4 of its atom's shortest bond.", "A label such as O3 counts that element's sites, in the structure's order.", "A real form can lie above another if it is made at high pressure or temperature. DFT can also misrank two forms, as r²SCAN puts rutile above anatase, and hcp Co above bcc."], "caution": "Some of these results are doubtful; see the notes after them.", "values": {"magnetic_order": "antiferromagnetic", "kind_of_order_is_decided_in_this_method": true, "net_moment_μB_per_formula_unit": 0.0, "site_moments_μB": {"Cu": [0.69, -0.69], "O3": [0.05, -0.05]}, "list_of_orders": [{"order": "the ground state's order (spins opposed in all of the Cu–Cu pairs at 3.06 Å, none at 3.76 Å and none at 4.90 Å)", "energy_meV_per_magnetic_atom": -22}, {"order": "spins opposed in all of the Cu–Cu pairs at 3.06 Å, all at 3.76 Å and all at 4.90 Å", "energy_meV_per_magnetic_atom": -19.9}, {"order": "spins opposed in all of the Cu–Cu pairs at 3.06 Å, none at 3.76 Å and all at 4.90 Å", "energy_meV_per_magnetic_atom": -15.0}, {"order": "spins opposed in all of the Cu–Cu pairs at 3.06 Å, all at 3.76 Å and none at 4.90 Å", "energy_meV_per_magnetic_atom": -12.8}, {"order": "parallel spins", "energy_meV_per_magnetic_atom": 0}]}, "structure": {"cell": {"a": 7.231, "b": 8.247, "c": 4.89, "beta": 111.35}, "sites": [["Cu", "4g", 0, 0.3136, 0], ["As", "4i", 0.2061, 0, 0.4049], ["O", "2c", 0, 0, 0.5], ["O", "4i", 0.3982, 0, 0.7334], ["O", "8j", 0.2072, 0.1676, 0.2158]], "relaxed_in": "r²SCAN", "starting_structure": "a calculated one from the Materials Project"}, "ground_state": {"method": "r²SCAN", "program": "dft", "energy_above_hull_meV_per_atom": 12}, "notes_on_the_results": {"notes": ["By their coarse meshes of k-points, the list's energies can be several meV off.", "Another structure of this formula, a measured one (COD 4505377) in space group C2/c, lies 10 meV per atom below the crystal.", "Spins are opposed in all of the Cu–Cu pairs at 3.07 Å and in none at 3.76 Å. The spins form (010) layers 1.1 to 3.1 Å apart, two up and two down.", "This is the lowest state found from 13 collinear starts. The list's distances and energies, per Cu, are from rougher runs with fewer k-points, on the structure relaxed from parallel spins. With the two compared states relaxed and with the full k-points, this state lies 23 meV per Cu below parallel spins. The list leaves out further states, from −12.0 up.", "Without a U, the gap in r²SCAN of a compound with moments on an open d shell can be several times too narrow."]}}